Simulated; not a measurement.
{"fragment": "CH3OH", "formula": "CH4O", "covered_by": "(EtCp)*, 3 in the cell, or 1.9 a nm²", "abbreviations": {"EtCp": "ethylcyclopentadienyl, C7H9"}, "face": "Rh(111)", "about": "Part of a network of reactions for the thermal atomic layer deposition of Rh on itself. The slab was cut from the crystal at rev-vdW-DF2's lattice (a = 3.811 Å), and is 6.6 Å thick, with its lowest 50% of atoms held. In rev-vdW-DF2's tests of this slab with Cl, CO and an adatom, a finer k-mesh than the energies' moved an energy of adsorption by up to 0.01 eV (0.6%), a wider cell (where the site was the same) by 0.04 eV (2.1%), and more held layers by 0.06 eV (3.0%), where the percentages are of those energies' mean size. The clean slab has no moment in rev-vdW-DF2, but r²SCAN+rVV10 has a magnetic state that is 3 meV an atom lower, which isn't used.", "method": "Plane-wave PAW DFT in our DFT code. rev-vdW-DF2 made the structures and vibrations, from starts that learned potentials proposed, and r²SCAN+rVV10, optB88-vdW and RPBE are single points on those structures. optB88-vdW is close kin to rev-vdW-DF2, so their agreement shows little. RPBE has no dispersion, so it binds large fragments too weakly, to the slab and to each other. A star marks what is adsorbed. Energies are electronic, with no zero-point energy unless they say so. PET-MAD ran with D3 dispersion. The slab is Rh100, with its lowest 50 atoms held, in a cell of 1.57 nm² by 25 Å, with a dipole correction. Its k-mesh is 2×2 shifted for structures and 3×3 for energies, which are extrapolated from a Gaussian smearing of 0.2 eV. Each energy had a search for lower electronic states. rev-vdW-DF2's also tested for a magnet, and the other methods have spin only where it found one. In a bond or a structure the slab's atoms are marked (s) and the layer's (l), and z is from the slab's highest atom under the layer alone. Atoms count as bonded within 1.22 times the sum of their covalent radii plus 0.1 Å, and hollows of different stacking aren't told apart. Wavenumbers are with the slab held still, so by the reduced mass the stretch of a bond to one of its atoms is too low, by up to about half where that atom is much the lighter. The layer is held still too, so the stretch of a heavy atom's bond to one of its light atoms can be several times too low. The layer's copies are spectators, and whatever the equation names is added to them. Every structure has that same count, which stay whole on the slab but are arranged anew, and its energy is taken against the layer alone, as its own search arranged it, which needn't be the lowest way. What is added can squeeze the spectators into the rest of a small cell, which can cost more than on a wide face at this coverage. Only a metal atom that is added, bare or in a complex, may bond to spectators, and not if one of its ligands is their like. Any other bond to one counts as another species, and so as another step. Whether such a layer would form, or last at a process's temperature, isn't tested here.", "the_layer_alone_in_rev-vdW-DF2": {"copies_by_their_bonds": {"C to 1 Rh (×5)": 3}}, "known_errors": ["Against 9 binding energies of H, O and small molecules on Ru, Rh and Ir, derived from measurements, the mean absolute error was 0.33 eV (29% of the mean size) in rev-vdW-DF2, 0.49 (43%) in r²SCAN+rVV10, 0.33 (29%) in optB88-vdW and 0.29 (25%) in RPBE. In rev-vdW-DF2, all of them were too strong. RPBE's error is mostly that of NH₃ and two alkanes, which it binds too weakly or not at all. In rev-vdW-DF2, 7 differences between them of over 0.2 eV (0.61 on average) were 25% off, and 100% had the right sign. So rev-vdW-DF2 missed our pass mark (0.2 eV and 25%, with differences under 50% off and 85% right in sign). Trends between faces are barely tested. No measured case had a halogen, a precursor or a large ligand, or was on Mo or a compound.", "That check is of clean faces. Among spectators only two values were checked, water's binding among O on Ru and CO's barrier to burning among O on Rh (with 0.44 of a layer, against the measured 0.5), and the mean absolute error was 0.18 eV (20% of the mean size) in rev-vdW-DF2, 0.33 (37%) in r²SCAN+rVV10, 0.18 (21%) in optB88-vdW and 0.27 (30%) in RPBE. These are too few for a pass.", "A lower arrangement may exist. A fragment that is no step's reactant has seldom had such a start.", "Of 161 random states and tops on covered faces, a search twice as long from another seed found one lower by over 0.1 eV for 29 (18%), by 1.12 eV at most, and only a higher one for 25. It found one for 1 of the 2 that had none.", "In 14 random cases with no spin in the narrower cells, VASP's r²SCAN+rVV10 gave the saddles' heights over their two ends within 0.008 eV of this program's on average (1.0% of their mean size), and 0.04 eV at worst."], "search": "The learned potential PET-MAD relaxed 73 starts, and then 32 changes to the lowest. Another learned potential relaxed the lowest again. DFT relaxed 4 of the proposed structures.", "reaction": "CH3OH(g) → CH3OH*", "its_energy_eV": {"covered": {"rev-vdW-DF2": -0.6, "r²SCAN+rVV10": -0.68, "optB88-vdW": -0.69, "RPBE": 0.02, "range": "0.71 eV, 143% of their mean size (0.09 eV without RPBE)", "signs": "too near zero to tell"}, "clean": {"rev-vdW-DF2": -0.66, "r²SCAN+rVV10": -0.82, "optB88-vdW": -0.7, "RPBE": -0.03}}, "rise_from_the_clean_face_eV": {"rev-vdW-DF2": 0.06, "r²SCAN+rVV10": 0.15, "optB88-vdW": 0.01, "RPBE": 0.05, "range": "0.14 eV, of values near zero (0.14 eV without RPBE)", "signs": "too near zero to tell"}, "in_rev-vdW-DF2": {"bonded": "no bond to the slab", "bonded_on_the_clean_face": "O to 1 Rh", "bonds_to_the_slab_Å": "none, and the nearest contact is 2.45 Å", "own_bonds_Å": {"C1–H2": 1.1, "C1–H3": 1.11, "C1–H4": 1.11, "C1–O5": 1.43, "O5–H6": 0.99}, "bader_charge_e": -0.08, "bader_charges_e": {"C1": 0.49, "H2": 0.01, "H3": -0.01, "H4": 0.01, "O5": -1.08, "H6": 0.5}, "work_function_eV": {"the_layer_alone": 3.77, "with_it": 3.89}, "wavenumbers_cm-1": "58 78 89 111 123 136 447 1007 1063 1134 1326 1408 1428 1450 2863 2916 2984 3217", "to_the_nearest_spectators_Å": ["O5–H(l) 2.51", "O5–H(l) 2.51", "O5–H(l) 2.51"], "structure_Å": "C1 0.00 0.00 3.37; H2 -0.63 0.31 4.21; H3 1.04 -0.09 3.72; H4 -0.03 0.78 2.58; O5 -0.50 -1.25 2.88; H6 -0.32 -1.28 1.91; H(l) 1.50 -2.71 2.43; H(l) -2.75 -0.29 2.34; H(l) -1.34 -3.53 2.30"}, "notes": ["Some of the clean face's values are from a cell of another width.", "CH3OH* is bound differently on the clean face (O to 1 Rh), so the two faces' values are of unlike states."], "run_times": ["a search for a fragment's layers with the learned potential PET-MAD (196 atoms): 5,414 s on 16 vCPUs (AMD EPYC).", "anneals by molecular dynamics, and relaxations with a learned potential, and not DFT (148 atoms): 151 s on one shared H100.", "relaxations with a learned potential, and not DFT, 2 runs (148 to 154 atoms): 1 to 2 s each on one shared H100.", "rev-vdW-DF2 relaxation of a slab in our DFT code, 8 runs (148 to 154 atoms): 280 to 839 s each on 16 vCPUs (AMD EPYC, Intel Xeon).", "rev-vdW-DF2 single point on a slab in our DFT code, with a search for lower electronic states, 4 runs (148 to 154 atoms): 108 to 1,848 s each on 16 vCPUs (AMD EPYC, Intel Xeon).", "a search for a fragment's poses with the learned potential PET-MAD (106 atoms): 303 s on 16 vCPUs (AMD EPYC).", "a search for a fragment's poses among spectators with the learned potential PET-MAD (154 atoms): 585 s on 16 vCPUs (AMD EPYC).", "r²SCAN+rVV10 single point on a slab in our DFT code, with a search for lower electronic states, 2 runs (148 to 154 atoms): 562 to 1,053 s each on 16 vCPUs (AMD EPYC, Intel Xeon).", "optB88-vdW single point on a slab in our DFT code, with a search for lower electronic states, 2 runs (148 to 154 atoms): 130 to 185 s each on 16 vCPUs (AMD EPYC, Intel Xeon).", "RPBE single point on a slab in our DFT code, with a search for lower electronic states, 2 runs (148 to 154 atoms): 149 to 150 s each on 16 vCPUs (AMD EPYC).", "rev-vdW-DF2 force constants of an adsorbate by finite differences in our DFT code (154 atoms): 1,664 s on 16 vCPUs (Intel Xeon)."]}